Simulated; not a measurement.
{"film": "Rh", "face": "Rh(211)", "precursor": "Rh(cod)Cp", "co_reactants": ["H2"], "abbreviations": {"cod": "1,5-cyclooctadiene, C8H12", "CpH": "cyclopentadiene, C5H6", "Cp": "cyclopentadienyl, C5H5"}, "about": "A calculated cycle of thermal atomic layer deposition (ALD), in growth on one face of the film itself, so it says nothing of nucleation on another material. Its values are calculated, and use a measurement only where they say so. The precursor and the process may never have been tried, and volatility wasn't calculated. * marks an adsorbed species, (g) a gas and (s) a solid. Formulas show which atoms are joined, and no multiple bonds.", "caveat": "In rev-vdW-DF2's tests of this slab with Cl, CO and an adatom, a finer k-mesh than the energies' moved an energy of adsorption by up to 0.02 eV (1.3%), a wider cell (where the site was the same) by 0.006 eV (0.4%), and more held layers by 0.03 eV (1.7%), where the percentages are of those energies' mean size. The clean slab has no moment in rev-vdW-DF2, but r²SCAN+rVV10 has a magnetic state that is 2 meV an atom lower, which isn't used.", "series": ["Thermal ALD on Rh(211) with H2, in which the metal's precursor changes", "Thermal ALD on Rh(211) from Rh(cod)Cp, in which the co-reactant changes", "Thermal ALD from Rh(cod)Cp and H2, in which the film or its face changes"], "conditions": "Rh(cod)Cp at 10 Pa for 2 s, then H2 at 100 Pa for 10 s, each followed by 5 s in vacuum.", "method": {"slab": "The slab was cut from the crystal at rev-vdW-DF2's lattice (a = 3.811 Å), and is 8.4 Å thick, with its lowest 50% of atoms held. It has (111) terraces three atoms wide, between (100) steps.", "dft": "Plane-wave PAW DFT in our DFT code. Each adsorbed fragment and each step was calculated alone on a slab about 11 to 14 Å wide. Learned potentials proposed poses and paths, and rev-vdW-DF2 gave the structures and the adsorbates' harmonic vibrations. r²SCAN+rVV10, optB88-vdW and RPBE are single points on those. optB88-vdW is close kin to rev-vdW-DF2, so their agreement shows little. RPBE has no dispersion, and can leave a molecule unbound on those structures, which acts as a false barrier to its landing, so its kinetics means little for bulky precursors.", "network": "The steps were listed by rule: the loss of each ligand, the scissions of small fragments, chosen transfers of H and of ligands, and the ways to volatile products. A step outside that list may be faster. A metal complex or silane that any of our cycles doses is taken only in the pose in which it lands, even where a step makes it on the face. Some have a form that is lower by 0.2 to about 2 eV, so such a step can be far too slow. A larger ligand breaks down only by the one or two routes that a rough search with the learned potential PET-MAD found easiest, and takes H in one order. That choice matters: for one Ru precursor, adding other cycles' carbon fragments cut the growth 7 to 600 times, and the precursor's own deposition thousands of times.", "rates": "Harmonic transition-state theory, on the adsorbates' own modes less a saddle's lowest, with those under 50 cm⁻¹ raised to that, and ideal gases with their full entropy. There's no tunnelling, and equivalent paths count once. Diffusion and a molecule's landing in its adsorbed state are assumed to have no barrier. An atom joins or leaves a solid, with no barrier, as a bare adatom. On a flat face a lone one usually lies well above the solid, so the last ligand may leave more easily at a real step or island. A metal atom can also do so with one of the face's O, as at a kink, and in a further run with one halogen. Either can give etching, which may or may not be real. Where DFT's layers of a compound film's own elements, or of Al or Zn, gather into islands, atoms also pass straight between those and the solids, which can speed etching as well as growth, though a step's values are a lone adatom's. Other atoms first have to leave theirs.", "simulation": "Our own mean-field rate equations, with 15 sites a nm² and nothing fitted to measurements, ran from the clean face for up to 100 cycles. Residues can go on building up for thousands, so even a growth that isn't marked as still changing may later fall, or stop. By-products never return, one with a metal, Si or B but no C or H leaves no faster than its vapour pressure in that functional allows (where it isn't also a reactant, and the calculated solids and 100 Pa of O2 can make it up; RPBE's is often many powers of ten above the others', and can give false etching), and the face keeps its structure. In a cycle, residues stay on top and block the face, and a solid that their chemical potentials favour is only noted. The precursor was also run by itself, on the steps that all its cycles on this face share, and once more with its metal's carbides, nitrides, oxides and phosphides free to grow and one atomic layer of the film within reach. Any carbon of its own can also become graphite, with no barrier, in a third such run, and in no other. In those three its own O, and its N except on a nitride, are crowded as its other fragments are. No other solid has a surface of its own, so the model can miss the growth of an oxide that ends a real window. The cycles ended sooner only where they repeated exactly, or were very slow to integrate. Any others are marked as still changing if their deposit varied by over 5% plus 0.005 atoms a nm² in the last 30, unless they swing. A swing's mean can depend on the time steps. Bare foreign adatoms that are under 1e-20 a site name no solid, unless the face also holds islands of them, or bare carbon chains.", "crowding": "A fragment's binding weakens as in DFT's layers of it, or of one with the same two or more atoms other than H, and steeply beyond the densest, which a small cell can make too sharp for a large ligand. Any other, and NH3, is raised by the layer's spreading pressure times its van der Waals footprint, and if it's volatile by at most its binding. Any attraction in DFT's layers is left out, unless single atoms gather into islands. A gas with a calculated vapour pressure counts as volatile above 1e-4 Pa, a sharp switch that can itself start or stop the growth. Only this cycle's own layers lend their curves, so another cycle on this face may crowd the same fragment differently. A molecule that may lie on top of the layer takes almost no room, so one that evaporates slowly can pile up past a layer. A metal complex's saddle is raised as its reactants are, and any other by the mean of its two sides. There are no hydrogen bonds between unlike species, so NH3 and H2O are hindered too much. In 5678 of our rev-vdW-DF2 calculations of a fragment or a saddle in a layer of another, made after this rule was chosen, the mean rise was 0.52 eV, and 0.80 eV by this rule, whose mean error was 0.50 eV (77% of the rises' mean size). 40% of those layers were of O, CO, Cl or F, and 75% on pure metals. A full layer can jam, since a step's products need their whole size in it, which can give a false lack of growth. Growth can be very sensitive to those sizes: making one residue 7% smaller cut one cycle's a hundredfold, and giving fragments that differ only in H their own sizes, in place of one, moved some onsets by over 200 K, in several functionals alike. The model also assumes that H crowds only H, that bare metal atoms crowd only each other, that a co-reactant's own O, N, halogen, Si, B, Al or Zn species crowd only each other (but for O beside a halide or oxide precursor), and that all the rest crowd each other. In DFT's layers those groups do crowd each other. The assumption stands in for a real layer's defects and for reactions on top of it, so the groups' amounts can add up to more than a real face holds. One further run has a single group. Where a layer was calculated in two cells, and its lone fragment binds more strongly in the wider one than in the narrower, that gain is left out, as is any smaller repulsion."}, "checks_against_measurements": ["This model missed our pass mark against published processes (70% of each outcome right, and temperatures within 50 K, better than guessing their median and 75% in order). So did an earlier version, whose cases guided its changes. It ran at its own doses, on flat faces, and is fitted to no case, but wasn't built blind to any. Growth counted, self-limited or not, at any temperature that the paper tried, unless one foreign solid stayed favoured. The figures are rev-vdW-DF2's. Its new cases are too few for a pass. Of 6 processes that grew the metal, it grew it in 3, but all of those are just old cases with one more dose. In 6 that grew an oxide or a nitride, it grew no metal, but nothing else either. For 7 precursors, its temperatures of decomposition were a mean 219 K from the published ones (42% of the absolute temperature; +162 K with its sign), or 120 K (23%; +40 K) if their carbon can become graphite, against 85 K for guessing their median. Many of the published ones are only upper bounds, and one is disputed. On the old cases, which are no test of the changes, it grew the metal in 19 of the 24 that did (RPBE in 4, and rev-vdW-DF2 in 2 if every adsorbate crowds every other), and wrongly in 3 of the 11 that didn't. It was off by 78 K (16%; +58 K) in 18 lowest reported temperatures of growth, against 47 K for guessing, and by 267 K (50%; +255 K) in 8 of decomposition, or 126 K (24%; +37 K) with graphite, against 86 K. Temperatures outside 50 to 650 °C count as those ends, and without graphite 9 of the 15 precursors didn't decompose below 650 °C. Most of the processes that grew the metal burn the ligands of Ru, Rh or Ir, and none confirms the model's growth from a chloride, or of a silicide or an aluminide.", "Against the tabulated enthalpies of 26 whole reactions of 12 precursors (halides, carbonyls and RuO₄), for each molecule of precursor, the mean absolute error was 1.57 eV (47% of the mean size) in rev-vdW-DF2, 1.59 (47%) in r²SCAN+rVV10, 1.94 (57%) in optB88-vdW and 1.76 (52%) in RPBE. Every one was too far uphill in every method, so the methods' spread doesn't show this error. VASP repeated three of them in all but RPBE, and was a further 0.05 to 0.36 eV uphill (2% to 13% of the error). In rev-vdW-DF2, 93 differences between them of over 0.3 eV (5.1 on average) were 15% off, and 95% had the right sign. So rev-vdW-DF2 missed our pass mark (0.5 eV and 15%). For 3 that burn two precursors' ligands, the mean absolute error was 5.53 eV (8.9% of the mean size) in rev-vdW-DF2, 4.46 (7.1%) in r²SCAN+rVV10, 5.67 (9.1%) in optB88-vdW and 4.88 (7.8%) in RPBE. So rev-vdW-DF2 missed our pass mark (the same).", "Against 15 barriers of small molecules on Ru, Rh, Ir and NiAl, derived from measurements (three are those of functionals that match molecular beams, one of them RPBE), the mean absolute error was 0.41 eV (46% of the mean size) in rev-vdW-DF2, 0.50 (55%) in r²SCAN+rVV10, 0.35 (39%) in optB88-vdW and 0.16 (18%) in RPBE. On average rev-vdW-DF2 put the 7 from the gas 0.56 eV (77%) too low, the 5 splittings on the surface 0.29 eV (31%) too low and the 3 recombinations 0.28 eV (22%) too high. In rev-vdW-DF2, 29 differences between them of over 0.2 eV (0.87 on average) were 58% off, and 86% had the right sign. So rev-vdW-DF2 missed our pass mark (0.2 eV and 25%, with differences under 50% off and 85% right in sign). RPBE met it. Trends between faces are barely tested. No measured case had a halogen, a precursor or a large ligand, or was on Mo or a silicide.", "Against 9 binding energies of H, O and small molecules on Ru, Rh and Ir, derived from measurements, the mean absolute error was 0.33 eV (29% of the mean size) in rev-vdW-DF2, 0.49 (43%) in r²SCAN+rVV10, 0.33 (29%) in optB88-vdW and 0.29 (25%) in RPBE. In rev-vdW-DF2, all of them were too strong. RPBE's error is mostly that of NH₃ and two alkanes, which it binds too weakly or not at all. In rev-vdW-DF2, 7 differences between them of over 0.2 eV (0.61 on average) were 25% off, and 100% had the right sign. So rev-vdW-DF2 missed our pass mark (0.2 eV and 25%, with differences under 50% off and 85% right in sign). Trends between faces are barely tested. No measured case had a halogen, a precursor or a large ligand, or was on Mo or a compound."], "this_network": {"fragments": 77, "steps": {"with a saddle": 97, "with no saddle on their lowest proposed path": 1, "with an estimated top": 1}, "layers": 9}, "how_steps_are_given": "Each functional's list is the reaction energy and the barrier (electronic, in eV), and log10 of the rate constant per second at 200, 300 and 400 °C. All are for the bare face, and count from reactants that lie apart, so crowding changes them. A rate is the constant times each reactant's coverage, and a landing's is for one site at its dose's pressure. The bonds and the prefactor are rev-vdW-DF2's, and the prefactor goes with the electronic barrier at 300 °C. The lists of fastest steps rank only scissions, chosen transfers and desorption, and not additions or most other reverse steps, which may be faster.", "cycle": {"simulation": "rev-vdW-DF2's at 375 °C", "outcome": "self-limited growth", "its last cycle's balance for each Rh atom, to two figures, without traces but with side reactions, which an endless supply of gas can make huge": "Rh(cod)Cp(g) + 16 H2(g) → Rh(s) + 0.27 C2H4(g) + 0.2 C2H2(g) + 12 CH4(g)", "route": "One closed route along that cycle's net flows, for one unit of Rh. Others run beside it, so its net reaction needn't be the balance.", "net": {"reaction": "Rh(cod)Cp(g) + 35/2 H2(g) → Rh(s) + 13 CH4(g)", "electronic energy, and free energy at 200, 300 and 400 °C with each gas at 1 bar, in eV": {"rev-vdW-DF2": [-13.93, -9.24, -8.79, -8.28], "r²SCAN+rVV10": [-15.61, -10.92, -10.47, -9.96], "optB88-vdW": [-13.93, -9.23, -8.78, -8.27], "RPBE": [-15.84, -11.15, -10.7, -10.18]}, "agreement": "The functionals agree on the sign at 300 °C, where they differ by up to 1.92 eV, or 20% of its mean size.", "by_other_methods": {"about": "Enthalpy at 298 K, partly from measurement. The gases and the solid's free atoms are in each method, in Gaussians, with rev-vdW-DF2's vibrations. The atoms condense by their elements' measured enthalpies of sublimation (CRC Handbook, 2000), and a compound forms from its elements in rev-vdW-DF2. It has no spin–orbit coupling, whose lowering of a heavy atom would put deposition further downhill. No rate or simulation uses it. Against the tabulated enthalpies of 12 reductions of gaseous halides and oxides by H₂, the mean absolute error was 0.46 eV (20% of the mean size) in ωB97M-V, 0.55 (23%) in ωB97M(2) and 0.35 (15%) in CCSD(T). So ωB97M-V missed our pass mark (0.5 eV and 15%). On the 26 reactions by which the slabs' methods were checked, the mean absolute error was 0.72 eV (21% of the mean size) in ωB97M-V, 0.85 (25%) in ωB97M(2) and 0.32 (9.4%) in CCSD(T). On the 3 that burn ligands, the mean absolute error was 1.68 eV (2.7% of the mean size) in ωB97M-V, 1.68 (2.7%) in ωB97M(2) and 0.32 (2.1%) in CCSD(T) (on the 1 that gave a value). No scored case had Rh or Ir.", "enthalpy_at_25_°C_eV": {"CCSD(T)": -12.31, "ωB97M-V": -13.26, "ωB97M(2)": -12.5}}}, "doses": [{"dose": "Rh(cod)Cp", "sum": "Rh(cod)Cp(g) + C* → Rh(s) + 2 CCHCHC* + 2 CCHC* + 11/2 H2(g)", "steps": [{"step": "Rh(cod)Cp(g) → Rh(cod)(Cp)*", "rev-vdW-DF2": [-3.16, 0.0, 3.7, 3.6, 3.6], "r²SCAN+rVV10": [-3.76, 0.0, 3.7, 3.6, 3.6], "optB88-vdW": [-3.07, 0.0, 3.7, 3.6, 3.6], "RPBE": [0.18, 0.18, -3.4, -3.2, -3.0]}, {"step": "Rh(cod)(Cp)* → Rh(cod)* + (Cp)*", "rev-vdW-DF2": [-1.62, 0.24, 10.9, 11.3, 11.6], "r²SCAN+rVV10": [-1.64, 0.31, 10.1, 10.7, 11.1], "optB88-vdW": [-1.68, 0.18, 11.5, 11.8, 12.0], "RPBE": [-2.35, 0.09, 12.4, 12.6, 12.7], "bonds_at_the_saddle": "Rh–C 2.46 Å", "log10_prefactor": 13.4}, {"step": "Rh(cod)* → Rh(cyclo[CH2CH2CHCHCH2CHCHCH])* + H*", "rev-vdW-DF2": [-0.23, 0.53, 8.2, 8.9, 9.4], "r²SCAN+rVV10": [-0.33, 0.5, 8.4, 9.1, 9.6], "optB88-vdW": [-0.11, 0.66, 6.8, 7.8, 8.4], "RPBE": [-0.01, 0.69, 6.5, 7.5, 8.2], "bonds_at_the_saddle": "C–H 1.41 Å", "log10_prefactor": 13.6}, {"step": "Rh(cyclo[CH2CH2CHCHCH2CHCHCH])* → Rh* + cyclo[CH2CH2CHCHCH2CHCHCH]*", "note": "Its top is the highest of several saddles.", "rev-vdW-DF2": [0.02, 3.2, 5.0, 6.2], "r²SCAN+rVV10": [-0.01, 0.94, 2.9, 4.7, 6.0], "optB88-vdW": [-0.06, 0.77, 4.8, 6.3, 7.3], "RPBE": [0.14, 0.84, 4.1, 5.7, 6.8], "bonds_at_the_saddle": "Rh–C 2.87 Å", "log10_prefactor": 13.0}, {"step": "cyclo[CH2CH2CHCHCH2CHCHCH]* → cyclo[CCH2CH2CHCHCH2CHCH]* + H*", "rev-vdW-DF2": [-0.28, 0.34, 10.6, 11.0, 11.3], "r²SCAN+rVV10": [-0.32, 0.34, 10.6, 11.0, 11.3], "optB88-vdW": [-0.14, 0.5, 8.9, 9.6, 10.1], "RPBE": [-0.19, 0.47, 9.3, 9.9, 10.3], "bonds_at_the_saddle": "C–H 1.56 Å", "log10_prefactor": 14.0}, {"step": "cyclo[CCH2CH2CHCHCH2CHCH]* → cyclo[CCCH2CH2CHCHCH2CH]* + H*", "rev-vdW-DF2": [-0.18, 0.6, 8.4, 9.3, 9.9], "r²SCAN+rVV10": [-0.33, 0.52, 9.2, 10.0, 10.5], "optB88-vdW": [-0.11, 0.72, 7.1, 8.2, 9.0], "RPBE": [0.06, 0.88, 5.5, 6.9, 7.9], "bonds_at_the_saddle": "C–H 1.49 Å", "log10_prefactor": 14.6}, {"step": "cyclo[CCCH2CH2CHCHCH2CH]* → cyclo[CCCH2CH2CCHCH2CH]* + H*", "rev-vdW-DF2": [0.33, 0.77, 6.7, 7.9, 8.7], "r²SCAN+rVV10": [0.29, 0.78, 6.7, 7.8, 8.7], "optB88-vdW": [0.39, 0.84, 6.0, 7.3, 8.2], "RPBE": [0.49, 0.94, 4.9, 6.4, 7.5], "bonds_at_the_saddle": "C–H 1.72 Å", "log10_prefactor": 14.7}, {"step": "cyclo[CCCH2CH2CCHCH2CH]* → cyclo[CCCH2CH2CCCH2CH]* + H*", "rev-vdW-DF2": [-0.66, 0.28, 11.2, 11.5, 11.7], "r²SCAN+rVV10": [-0.75, 0.28, 11.2, 11.5, 11.7], "optB88-vdW": [-0.57, 0.39, 10.0, 10.5, 10.9], "RPBE": [-0.41, 0.56, 8.2, 9.1, 9.6], "bonds_at_the_saddle": "C–H 1.57 Å", "log10_prefactor": 14.0}, {"step": "cyclo[CCCH2CH2CCCH2CH]* → cyclo[CCCH2CHCCCHCH2]* + H*", "rev-vdW-DF2": [-0.08, 0.67, 7.1, 8.2, 8.9], "r²SCAN+rVV10": [-0.11, 0.69, 7.0, 8.0, 8.8], "optB88-vdW": [-0.02, 0.76, 6.1, 7.3, 8.2], "RPBE": [0.06, 0.82, 5.5, 6.8, 7.8], "bonds_at_the_saddle": "C–H 1.58 Å", "log10_prefactor": 14.1}, {"step": "cyclo[CCCH2CHCCCHCH2]* → CCHCH2CCCH2CHC*", "rev-vdW-DF2": [-0.37, 4.0, 5.6, 6.8], "r²SCAN+rVV10": [-0.47, 0.91, 4.1, 5.7, 6.9], "optB88-vdW": [-0.29, 0.95, 3.6, 5.4, 6.6], "RPBE": [-0.28, 3.9, 5.6, 6.8], "bonds_at_the_saddle": "C–C 1.94 Å", "log10_prefactor": 13.7}, {"step": "CCHCH2CCCH2CHC* → CCHCH2CCCHCHC* + H*", "rev-vdW-DF2": [-0.51, 0.56, 8.4, 9.3, 9.9], "r²SCAN+rVV10": [-0.62, 0.53, 8.8, 9.6, 10.1], "optB88-vdW": [-0.47, 0.63, 7.6, 8.6, 9.3], "RPBE": [-0.52, 0.56, 8.4, 9.3, 9.9], "bonds_at_the_saddle": "C–H 1.52 Å", "log10_prefactor": 14.2}, {"step": "CCHCH2CCCHCHC* → CCH2CHC* + CCHCHC*", "rev-vdW-DF2": [-0.07, 1.6, -3.7, -0.7, 1.4], "r²SCAN+rVV10": [-0.24, 1.55, -3.2, -0.3, 1.7], "optB88-vdW": [0.0, 1.69, -4.6, -1.5, 0.7], "RPBE": [-0.09, 1.65, -4.2, -1.1, 1.0], "bonds_at_the_saddle": "C–C 1.97 Å", "log10_prefactor": 13.4}, {"step": "(Cp)* → cyclo[CCHCHCHCH]* + H*", "rev-vdW-DF2": [0.12, 0.76, 6.8, 8.0, 8.8], "r²SCAN+rVV10": [-0.07, 0.64, 8.1, 9.1, 9.7], "optB88-vdW": [0.25, 0.91, 5.2, 6.7, 7.7], "RPBE": [0.53, 1.18, 2.4, 4.4, 5.7], "bonds_at_the_saddle": "C–H 1.58 Å", "log10_prefactor": 14.7}, {"step": "cyclo[CCHCHCHCH]* → cyclo[CCCHCHCH]* + H*", "rev-vdW-DF2": [0.24, 0.83, 5.5, 6.8, 7.7], "r²SCAN+rVV10": [0.27, 0.91, 4.6, 6.1, 7.1], "optB88-vdW": [0.27, 0.9, 4.8, 6.2, 7.3], "RPBE": [0.31, 0.83, 5.5, 6.8, 7.8], "bonds_at_the_saddle": "C–H 1.57 Å", "log10_prefactor": 14.1}, {"step": "cyclo[CCCHCHCH]* → CCHCHCHC*", "rev-vdW-DF2": [-1.0, 0.44, 9.0, 9.8, 10.3], "r²SCAN+rVV10": [-1.07, 0.44, 9.1, 9.8, 10.4], "optB88-vdW": [-1.0, 0.48, 8.6, 9.4, 10.0], "RPBE": [-1.07, 0.36, 9.9, 10.5, 10.9], "bonds_at_the_saddle": "C–C 1.85 Å", "log10_prefactor": 13.7}, {"step": "CCHCHCHC* → CHCHC* + CHC*", "rev-vdW-DF2": [-0.08, 1.17, 1.4, 3.5, 5.0], "r²SCAN+rVV10": [-0.24, 1.15, 1.6, 3.7, 5.1], "optB88-vdW": [-0.01, 1.24, 0.7, 2.9, 4.4], "RPBE": [-0.09, 1.22, 0.9, 3.0, 4.6], "bonds_at_the_saddle": "C–C 2.01 Å", "log10_prefactor": 13.8}, {"step": "CCH2CHC* → CCHCHC* + H*", "rev-vdW-DF2": [-0.33, 0.63, 8.0, 8.9, 9.6], "r²SCAN+rVV10": [-0.41, 0.62, 8.1, 9.0, 9.6], "optB88-vdW": [-0.25, 0.74, 6.9, 8.0, 8.7], "RPBE": [-0.19, 0.75, 6.7, 7.8, 8.6], "bonds_at_the_saddle": "C–H 1.41 Å", "log10_prefactor": 14.4}, {"step": "CHCHC* → CCHC* + H*", "rev-vdW-DF2": [0.36, 0.97, 4.5, 6.1, 7.2], "r²SCAN+rVV10": [0.32, 0.97, 4.5, 6.1, 7.2], "optB88-vdW": [0.46, 1.09, 3.3, 5.1, 6.4], "RPBE": [0.5, 1.13, 2.9, 4.8, 6.1], "bonds_at_the_saddle": "C–H 1.56 Å", "log10_prefactor": 14.7}, {"step": "CHC* + C* → CCHC*", "rev-vdW-DF2": [0.89, 1.95, -7.6, -3.9, -1.4], "r²SCAN+rVV10": [1.07, 2.07, -8.8, -5.0, -2.3], "optB88-vdW": [0.8, 2.01, -8.2, -4.4, -1.8], "RPBE": [0.83, 1.99, -8.0, -4.3, -1.7], "bonds_at_the_saddle": "C–C 1.80 Å", "log10_prefactor": 13.2}, {"step": "2 H* → H2*, with no saddle by assumption", "times": "11/2", "note": "Many starts of H2* fell apart as they relaxed on the learned potential PET-MAD, so the simulation lets it split and rejoin with no saddle, beside any path that has one. DFT didn't test that.", "reaction_energy_eV": {"rev-vdW-DF2": 0.54, "r²SCAN+rVV10": 0.6, "optB88-vdW": 0.52, "RPBE": 0.48}}, {"step": "H2* → H2(g)", "times": "11/2", "rev-vdW-DF2": [0.59, 0.59, 8.3, 9.3, 10.0], "r²SCAN+rVV10": [0.75, 0.75, 6.5, 7.8, 8.7], "optB88-vdW": [0.52, 0.52, 9.0, 9.8, 10.4], "RPBE": [0.38, 0.38, 10.5, 11.1, 11.5], "log10_prefactor": 14.4}, {"step": "Rh* → Rh(s)", "reaction_energy_eV": {"rev-vdW-DF2": -0.4, "r²SCAN+rVV10": -0.39, "optB88-vdW": -0.38, "RPBE": -0.34}}]}, {"dose": "H2", "sum": "2 CCHCHC* + 2 CCHC* + 23 H2(g) → 13 CH4(g) + C*", "steps": [{"step": "CCHCHC* → CCHCC* + H*", "times": "2", "rev-vdW-DF2": [0.57, 1.16, 3.1, 5.0, 6.3], "r²SCAN+rVV10": [0.58, 1.22, 2.5, 4.5, 5.9], "optB88-vdW": [0.7, 1.3, 1.6, 3.7, 5.2], "RPBE": [0.71, 1.31, 1.5, 3.6, 5.2], "bonds_at_the_saddle": "C–H 1.64 Å", "log10_prefactor": 15.2}, {"step": "CCHCC* → CCHC* + C*", "times": "2", "rev-vdW-DF2": [-0.58, 0.91, 3.8, 5.4, 6.6], "r²SCAN+rVV10": [-0.74, 3.6, 5.3, 6.5], "optB88-vdW": [-0.57, 0.94, 3.4, 5.2, 6.4], "RPBE": [-0.64, 0.88, 4.0, 5.7, 6.8], "bonds_at_the_saddle": "C–C 1.96 Å", "log10_prefactor": 13.4}, {"step": "H2(g) → H2*", "times": "23", "rev-vdW-DF2": [-0.59, 0.0, 5.8, 5.7, 5.7], "r²SCAN+rVV10": [-0.75, 0.0, 5.8, 5.7, 5.7], "optB88-vdW": [-0.52, 0.0, 5.8, 5.7, 5.7], "RPBE": [-0.38, 0.0, 5.8, 5.7, 5.7]}, {"step": "H2* → 2 H*, with no saddle by assumption", "times": "23", "note": "Many starts of H2* fell apart as they relaxed on the learned potential PET-MAD, so the simulation lets it split and rejoin with no saddle, beside any path that has one. DFT didn't test that.", "reaction_energy_eV": {"rev-vdW-DF2": -0.54, "r²SCAN+rVV10": -0.6, "optB88-vdW": -0.52, "RPBE": -0.48}}, {"step": "CCHC* + H* → CHCHC*", "times": "4", "rev-vdW-DF2": [-0.36, 0.61, 6.5, 7.7, 8.5], "r²SCAN+rVV10": [-0.32, 0.65, 6.1, 7.3, 8.2], "optB88-vdW": [-0.46, 0.63, 6.3, 7.5, 8.4], "RPBE": [-0.5, 0.63, 6.4, 7.5, 8.4], "bonds_at_the_saddle": "C–H 1.56 Å", "log10_prefactor": 13.0}, {"step": "CHCHC* → CHC* + CH*", "times": "4", "rev-vdW-DF2": [-0.37, 1.21, 0.7, 2.9, 4.4], "r²SCAN+rVV10": [-0.51, 1.26, 0.2, 2.5, 4.1], "optB88-vdW": [-0.24, 1.28, -0.1, 2.3, 3.9], "RPBE": [-0.22, 1.25, 0.3, 2.5, 4.1], "bonds_at_the_saddle": "C–C 1.70 Å", "log10_prefactor": 13.5}, {"step": "CHC* → CH* + C*", "times": "4", "rev-vdW-DF2": [-0.02, 1.45, -1.7, 0.9, 2.8], "r²SCAN+rVV10": [-0.16, 1.52, -2.4, 0.3, 2.3], "optB88-vdW": [0.11, 1.52, -2.4, 0.3, 2.3], "RPBE": [0.09, 1.49, -2.1, 0.6, 2.5], "bonds_at_the_saddle": "C–C 1.91 Å", "log10_prefactor": 13.7}, {"step": "C* + H* → CH*", "times": "5", "rev-vdW-DF2": [0.16, 0.88, 4.0, 5.6, 6.7], "r²SCAN+rVV10": [0.24, 0.96, 3.1, 4.9, 6.1], "optB88-vdW": [0.09, 0.9, 3.7, 5.4, 6.5], "RPBE": [0.11, 0.88, 3.9, 5.5, 6.7], "bonds_at_the_saddle": "C–H 1.37 Å", "log10_prefactor": 13.3}, {"step": "CH* + H* → CH2*", "times": "13", "rev-vdW-DF2": [0.55, 0.77, 4.7, 6.1, 7.2], "r²SCAN+rVV10": [0.7, 0.88, 3.5, 5.2, 6.3], "optB88-vdW": [0.4, 0.73, 5.1, 6.5, 7.5], "RPBE": [0.29, 0.64, 6.1, 7.3, 8.2], "bonds_at_the_saddle": "C–H 1.49 Å", "log10_prefactor": 12.9}, {"step": "CH2* + H* → CH3*", "times": "13", "rev-vdW-DF2": [0.07, 0.48, 7.8, 8.7, 9.4], "r²SCAN+rVV10": [0.1, 0.51, 7.4, 8.4, 9.1], "optB88-vdW": [0.07, 0.49, 7.7, 8.6, 9.3], "RPBE": [0.03, 0.45, 8.0, 8.9, 9.6], "bonds_at_the_saddle": "C–H 1.68 Å", "log10_prefactor": 12.9}, {"step": "CH3* + H* → CH4*", "times": "13", "rev-vdW-DF2": [0.29, 0.75, 5.5, 6.9, 8.0], "r²SCAN+rVV10": [0.37, 0.85, 4.5, 6.1, 7.3], "optB88-vdW": [0.2, 0.73, 5.7, 7.2, 8.2], "RPBE": [0.08, 0.65, 6.6, 7.9, 8.8], "bonds_at_the_saddle": "C–H 1.56 Å", "log10_prefactor": 13.5}, {"step": "CH4* → CH4(g)", "times": "13", "rev-vdW-DF2": [0.24, 0.24, 11.2, 11.5, 11.7], "r²SCAN+rVV10": [0.36, 0.36, 9.9, 10.4, 10.8], "optB88-vdW": [0.25, 0.25, 11.1, 11.4, 11.6], "RPBE": [-0.14, 0.0, 13.0, 13.1, 13.1], "log10_prefactor": 13.6}]}]}, "competing_reactions": {"fastest_steps_of_each_reactant_and_ligand": {"Rh(cod)(Cp)*": [{"step": "Rh(cod)(Cp)* → Rh(cod)* + (Cp)*", "values": "as above"}, {"step": "Rh(cod)(Cp)* → Rh(cyclo[CCH2CH2CHCHCH2CH2CH])(Cp)* + H*", "rev-vdW-DF2": [-1.56, 0.34, 10.4, 10.9, 11.2], "r²SCAN+rVV10": [-1.69, 0.33, 10.5, 11.0, 11.3], "optB88-vdW": [-1.51, 0.42, 9.5, 10.2, 10.6], "RPBE": [-1.81, 0.36, 10.1, 10.7, 11.0], "bonds_at_the_saddle": "C–H 1.56 Å", "log10_prefactor": 13.9}, {"step": "Rh(cod)(Cp)* → Rh(cyclo[CCHCHCHCH])(cod)* + H*", "rev-vdW-DF2": [-1.13, 0.47, 9.7, 10.4, 10.8], "r²SCAN+rVV10": [-1.21, 0.38, 10.7, 11.1, 11.5], "optB88-vdW": [-1.06, 0.62, 8.1, 9.1, 9.7], "RPBE": [-1.47, 0.48, 9.6, 10.3, 10.8], "bonds_at_the_saddle": "C–H 1.57 Å", "log10_prefactor": 14.5}, {"step": "Rh(cod)(Cp)* → Rh(cod)Cp(g)", "rev-vdW-DF2": [3.16, 3.16, -15.5, -9.5, -5.3], "r²SCAN+rVV10": [3.76, 3.76, -21.9, -14.8, -9.8], "optB88-vdW": [3.07, 3.07, -14.5, -8.6, -4.6], "RPBE": [-0.18, 0.0, 13.0, 13.1, 13.1], "log10_prefactor": 18.3}], "H2*": [{"step": "H2* → 2 H*", "rev-vdW-DF2": [-0.54, 0.01, 13.0, 13.1, 13.1], "r²SCAN+rVV10": [-0.6, 0.0, 13.0, 13.1, 13.1], "optB88-vdW": [-0.52, 0.03, 13.0, 13.1, 13.1], "RPBE": [-0.48, 0.02, 13.0, 13.1, 13.1], "bonds_at_the_saddle": "H–H 1.06 Å", "log10_prefactor": 13.2}, {"step": "H2* → H2(g)", "values": "as above"}], "cod*": [{"step": "cod* → cyclo[CH2CH2CHCHCH2CHCHCH]* + H*", "rev-vdW-DF2": [-0.4, 0.34, 10.2, 10.6, 10.9], "r²SCAN+rVV10": [-0.5, 0.29, 10.7, 11.0, 11.2], "optB88-vdW": [-0.35, 0.43, 9.2, 9.8, 10.2], "RPBE": [-0.14, 0.59, 7.5, 8.4, 9.0], "bonds_at_the_saddle": "C–H 1.37 Å", "log10_prefactor": 13.6}, {"step": "cod* → cyclo[CCH2CH2CHCHCH2CH2CH]* + H*", "rev-vdW-DF2": [-0.22, 0.4, 9.7, 10.2, 10.6], "r²SCAN+rVV10": [-0.31, 0.39, 9.8, 10.3, 10.6], "optB88-vdW": [-0.05, 0.56, 8.0, 8.8, 9.4], "RPBE": [0.02, 0.67, 6.9, 7.8, 8.5], "bonds_at_the_saddle": "C–H 1.57 Å", "log10_prefactor": 13.8}, {"step": "cod* → cod(g)", "rev-vdW-DF2": [2.73, 2.73, -10.5, -5.5, -2.0], "r²SCAN+rVV10": [3.17, 3.17, -15.2, -9.4, -5.3], "optB88-vdW": [2.69, 2.69, -10.1, -5.2, -1.7], "RPBE": [0.95, 0.95, 8.3, 10.1, 11.2], "log10_prefactor": 18.5}], "(Cp)*": [{"step": "(Cp)* → cyclo[CCHCHCHCH]* + H*", "values": "as above"}]}, "the_precursor_alone": {"about": "One dose and purge of the precursor on the clean face at 400 °C, in rev-vdW-DF2's simulation.", "gases_given_off_less_taken_up_per_nm2": {"H2(g)": 8.6, "Rh(cod)Cp(g)": -1.4, "C2H2(g)": 0.22}, "left_on_each_nm2": {"CCHCC*": 2.0, "CCHC*": 1.5, "CCHCHC*": 0.96, "C2*": 0.26, "CHCCCHCHC*": 0.079}, "one_of_its_routes": "Rh(cod)Cp(g) → Rh(s) + 2 CCHCHC* + 5/3 CCHC* + 17/3 H2(g)", "steps": [{"step": "Rh(cod)Cp(g) → Rh(cod)(Cp)*", "values": "as above"}, {"step": "Rh(cod)(Cp)* → Rh(cod)* + (Cp)*", "values": "as above"}, {"step": "Rh(cod)* → Rh(cyclo[CH2CH2CHCHCH2CHCHCH])* + H*", "values": "as above"}, {"step": "Rh(cyclo[CH2CH2CHCHCH2CHCHCH])* → Rh* + cyclo[CH2CH2CHCHCH2CHCHCH]*", "values": "as above"}, {"step": "cyclo[CH2CH2CHCHCH2CHCHCH]* → cyclo[CCH2CH2CHCHCH2CHCH]* + H*", "values": "as above"}, {"step": "cyclo[CCH2CH2CHCHCH2CHCH]* → cyclo[CCCH2CH2CHCHCH2CH]* + H*", "values": "as above"}, {"step": "cyclo[CCCH2CH2CHCHCH2CH]* → cyclo[CCCH2CH2CCHCH2CH]* + H*", "values": "as above"}, {"step": "cyclo[CCCH2CH2CCHCH2CH]* → cyclo[CCCH2CH2CCCH2CH]* + H*", "values": "as above"}, {"step": "cyclo[CCCH2CH2CCCH2CH]* → cyclo[CCCH2CHCCCHCH2]* + H*", "values": "as above"}, {"step": "cyclo[CCCH2CHCCCHCH2]* → CCHCH2CCCH2CHC*", "values": "as above"}, {"step": "CCHCH2CCCH2CHC* → CCHCH2CCCHCHC* + H*", "values": "as above"}, {"step": "CCHCH2CCCHCHC* → CCH2CHC* + CCHCHC*", "values": "as above"}, {"step": "(Cp)* → cyclo[CCHCHCHCH]* + H*", "values": "as above"}, {"step": "cyclo[CCHCHCHCH]* → cyclo[CCCHCHCH]* + H*", "values": "as above"}, {"step": "cyclo[CCCHCHCH]* → CCHCHCHC*", "values": "as above"}, {"step": "CCHCHCHC* → CHCHC* + CHC*", "values": "as above"}, {"step": "CCH2CHC* → CCHCHC* + H*", "values": "as above"}, {"step": "CHCHC* → CCHC* + H*", "values": "as above"}, {"step": "CHC* → C2* + H*", "times": "1/3", "rev-vdW-DF2": [0.39, 1.05, 3.4, 5.1, 6.4], "r²SCAN+rVV10": [0.32, 1.05, 3.4, 5.2, 6.4], "optB88-vdW": [0.44, 1.11, 2.7, 4.6, 5.9], "RPBE": [0.48, 1.13, 2.5, 4.5, 5.8], "bonds_at_the_saddle": "C–H 1.56 Å", "log10_prefactor": 14.4}, {"step": "C2* → 2 C*", "times": "1/3", "rev-vdW-DF2": [-0.57, 1.45, -1.9, 0.8, 2.6], "r²SCAN+rVV10": [-0.72, 1.53, -2.7, 0.1, 2.0], "optB88-vdW": [-0.42, 1.48, -2.2, 0.5, 2.3], "RPBE": [-0.5, 1.4, -1.4, 1.2, 2.9], "bonds_at_the_saddle": "C–C 1.93 Å", "log10_prefactor": 13.5}, {"step": "CHC* + C* → CCHC*", "times": "2/3", "values": "as above"}, {"step": "2 H* → H2*, with no saddle by assumption", "times": "17/3", "values": "as above"}, {"step": "H2* → H2(g)", "times": "17/3", "values": "as above"}, {"step": "Rh* → Rh(s)", "values": "as above"}]}, "by_thermodynamics": {"about": "Each reactant's most favourable overall reaction by itself or with the film, whatever its rate, among the calculated solids and this network's gases, by rev-vdW-DF2's free energy at 300 °C.", "Rh(cod)Cp": {"reaction": "Rh(cod)Cp(g) → Rh(s) + 35/4 C(s) + 17/4 CH4(g)", "electronic energy, and free energy at 200, 300 and 400 °C with each gas at 1 bar, in eV": {"rev-vdW-DF2": [-5.31, -7.59, -8.02, -8.43], "r²SCAN+rVV10": [-5.47, -7.75, -8.17, -8.58], "optB88-vdW": [-5.5, -7.78, -8.2, -8.61], "RPBE": [-4.63, -6.91, -7.34, -7.74]}, "agreement": "The functionals agree on the sign at 300 °C, where they differ by up to 0.86 eV, or 11% of its mean size."}, "H2": "none"}, "decomposition_in_the_gas": {"method": "Single points in Gaussian bases in our DFT code, on PBE0-D3(BJ) structures, for the single steps that a search with the learned potential OrbMol-v2 found likeliest. Saddles have transition-state theory's rates, and bonds that break without one a ceiling, from rejoining at every collision. The rates are for 10 Pa of the vapour in 100 Pa of N2, and are forward ones alone, so less is lost where the products rejoin. Surfaces, chains and routes of several steps aren't counted, and can be far faster. Against 5 measured rates of silanes' and aluminium alkyls' eliminations at high pressure, the rates were off by a mean factor of 18.1 in ωB97M-V, 19.8 in PBE0-D3(BJ) and 86.0 in r²SCAN-D4. As free-energy barriers, in ωB97M-V, 8 differences between them of over 0.2 eV (0.68 on average) were 29% off, and 100% had the right sign. So ωB97M-V missed our pass mark (tenfold, with differences under 50% off and 85% right in sign). No transition metal's rate was checked, nor the slowing at low pressure. These rates aren't in the simulation.", "Rh(cod)Cp": {"fastest_at_400_°C": "Rh(cod)Cp → RhCp + cod", "doubts": ["A cyclic diene can pass its hydrogens to the metal and on to another ligand, or lose them as H2, in several steps, which the total lacks.", "Some of these results are doubtful; see the notes after them."], "log10 of a ceiling on the calculated channels' forward rate per second at 200, 300 and 400 °C": {"ωB97M-V": [-16.3, -9.9, -5.5], "PBE0-D3(BJ)": [-18.6, -11.9, -7.1], "r²SCAN-D4": [-21.1, -14.0, -8.9], "ωB97M(2)": [-23.5, -15.9, -10.6], "CCSD(T)": [-22.4, -15.0, -9.7]}, "notes_on_the_results": {"doubts": ["The fastest channel, Rh(cod)Cp → RhCp + cod, needs a change of spin, so its real rate may be lower by many powers of ten.", "ωB97M-V's energy of Rh(cod)Cp → RhCp + cod is 55 kJ/mol below CCSD(T)'s 396 (both electronic), so the main value is unsure."]}}, "H2": {"fastest_at_400_°C": "H2 → 2 H", "log10 of a ceiling on the calculated channels' forward rate per second at 200, 300 and 400 °C": {"ωB97M-V": [-39.8, -31.6, -25.8], "PBE0-D3(BJ)": [-38.0, -30.1, -24.5], "r²SCAN-D4": [-39.4, -31.3, -25.6], "ωB97M(2)": [-39.8, -31.6, -25.8], "CCSD(T)": [-40.2, -31.9, -26.1]}}}}, "simulated_growth": {"about": "Simulated every 25 °C. Growth is the metal's atoms a nm² in the last cycle, and counts from 0.15. It's unlimited, as in chemical vapour deposition, if it's over 30 or if a dose of the precursor by itself still deposits over a quarter as much after 200 to 1,900 s of it, on the shared steps, which lack any traps or routes that this cycle's add. That deposit may then still be changing, by tenfold or more. What one reactant deposits otherwise is named at about that share, and etching is a net loss of the metal. Such rates assume an endless supply of gas. Self-limited growth needn't be saturated, since the cycle may clear the residues that stop a reactant by itself. A window is where growth is self-limited, the metal's share of the deposit is within 9 at.% of the film's, the precursor doesn't go on depositing with its residues, and no foreign solid is named. One is named only if it's favoured at the end of every dose (in unlimited growth, of the precursor's), among the elements and the incomplete set of compounds, nearly all binary, that were calculated. The face also has to hold over one atom a nm² of each of its foreign elements, even if only in whole ligands, so a solid may be favoured within a window too. Of several, the one that gains most for each of its atoms is named, though another may be more stable. Where the cycles swing, and no solid passes that test in all of them, one that passes it in over half of them is named. All four functionals put every checked deposition from a halide, a carbonyl or RuO4 too far uphill, by about half of its enthalpy's mean size, so a lack of growth, or etching, may be false even where they agree.", "doubt": "In the model all sites are alike, and each fragment and top has the best place that was found, so on this face every site can act as the step's edge, and the terraces have no paths of their own. As the precursor lands, a ligand already lets go of much of its hold on the metal, so its binding includes that, and its first barriers aren't those of the whole molecule. Whether a search finds such a form is partly chance, and can make similar precursors' binding differ by over 2 eV. The precursor's carbon has no sink in the model's main runs, so any that stays shuts the face, and limits the growth by assumption. A lack of deposition by the precursor alone, or a window's upper end, is therefore no sign that it's stable. In the other limit, if its carbon can also become graphite with no barrier, which may be too easy, the precursor alone first goes on depositing at 300 °C in rev-vdW-DF2. Only bare C atoms and chains become graphite, so any other fragments can jam the face, and delay that by over 100 K. At 325 °C in rev-vdW-DF2; 300 °C in optB88-vdW the cycles don't settle, but swing, and their mean is given. Such swings need the model's uniform layer, and may not be real. Whether rev-vdW-DF2 has a window rests on which adsorbates are assumed to crowd each other.", "rev-vdW-DF2": {"°C": [100, 150, 200, 250, 300, 350, 400], "Rh in a cycle": [0, 0, 0, 0.039, 1.4, 1.3], "Rh from the precursor alone, with no sink for its carbon": [0, 0, 0, 0, 0, 0, 0], "Rh from the precursor alone, if its residues can form solids, and its carbon graphite, with no barrier": [0, 0, 0, 0, 1.9, 2.0, 3.9], "where_the_layer_swings_from_cycle_to_cycle_so_that_the_last_ones'_mean_is_given": "325 °C", "C left in broken ligands by its first dose": [21, 21, 21, 21, 20, 18, 17], "at_275_°C_where_the_cycles_give_no_growth": {"left_on_each_nm2": {"CCHC*": 2.2, "CCHCHC*": 1.5, "CCHCC*": 0.64, "C*": 0.44}, "most_limiting_step": "CH2CH* + H* → C2H4*, in the dose and purge of H2. Its barrier on the bare face is 0.44 eV. Made ten times faster both ways, it raises the growth a few cycles later from 0.13 to 0.28, the most of 35 tried that pile up no residue. Over the last 20 of 200 more cycles the mean growth is 0.28 with that haste, and 0.13 without."}}, "r²SCAN+rVV10": {"outcomes": {"50 to 300 °C": "no growth of Rh", "325 to 650 °C": "self-limited growth"}, "°C": [100, 150, 200, 250, 300, 350, 400], "Rh in a cycle": [0, 0, 0, 0, 0.088, 1.4, 1.4], "Rh from the precursor alone, with no sink for its carbon": [0, 0, 0, 0, 0, 0, 0], "Rh from the precursor alone, if its residues can form solids, and its carbon graphite, with no barrier": [0, 0, 0, 0, 0, 0.9, 2.2], "C left in broken ligands by its first dose": [21, 21, 21, 21, 20, 19, 18], "at_300_°C_where_the_cycles_give_no_growth": {"left_on_each_nm2": {"CCHCHC*": 2.2, "CCHC*": 2.1, "C*": 0.49}, "most_limiting_step": "CHCHC* → CHC* + CH*, in the dose and purge of H2. Its barrier on the bare face is 1.26 eV. Made ten times faster both ways, it raises the growth a few cycles later from 0.088 to 0.32, the most of 34 tried that pile up no residue. Over the last 20 of 200 more cycles the mean growth is 0.34 with that haste, and 0.088 without."}}, "optB88-vdW": {"outcomes": {"50 to 250 °C": "no growth of Rh", "300 to 650 °C": "self-limited growth"}, "°C": [100, 150, 200, 250, 300, 350, 400], "Rh in a cycle": [0, 0, 0, 0.0054, 1.5, 1.4], "Rh from the precursor alone, with no sink for its carbon": [0, 0, 0, 0, 0, 0, 0], "Rh from the precursor alone, if its residues can form solids, and its carbon graphite, with no barrier": [0, 0, 0, 0, 0], "earlier_cycles_that_did_grow_where_the_last_doesn't,_if_ten_or_more": {"275 °C": 13}, "where_the_layer_swings_from_cycle_to_cycle_so_that_the_last_ones'_mean_is_given": "300 °C", "C left in broken ligands by its first dose": [21, 21, 21, 21, 20, 19, 18], "at_275_°C_where_the_cycles_give_no_growth": {"most_limiting_step": "CHC* → CH* + C*, in the dose and purge of H2. Its barrier on the bare face is 1.52 eV. Made ten times faster both ways, it raises the growth a few cycles later from 0.14 to 0.57, the most of 38 tried that pile up no residue. Over the last 20 of 200 more cycles the mean growth is 1.3 with that haste, and 0.14 without."}}, "RPBE": {"outcomes": {"50 to 650 °C": "no growth of Rh"}, "°C": [100, 150, 200, 250, 300, 350, 400], "Rh in a cycle": [0, 0, 0, 0, 0, 0.0056, 0.0064], "Rh from the precursor alone, with no sink for its carbon": [0, 0, 0, 0, 0, 0, 0], "Rh from the precursor alone, if its residues can form solids, and its carbon graphite, with no barrier": [0, 0, 0, 0, 0, 0, 0], "C left in broken ligands by its first dose": [0.021, 0.032, 0.044, 0.062, 0.084, 0.11], "at_400_°C_where_the_cycles_give_no_growth": {"left_on_each_nm2": {"C*": 0.6, "Rh*": 0.079}, "most_limiting_step": "Rh(cod)(Cp)* → Rh(cod)* + (Cp)*, in the dose and purge of Rh(cod)Cp. Its barrier on the bare face is 0.09 eV. Made ten times faster both ways, it raises the growth a few cycles later from 0.0064 to 0.011, the most of 31 tried that pile up no residue. Over the last 20 of 200 more cycles the mean growth is 0.011 with that haste, and 0.0064 without."}}, "rev-vdW-DF2, if every adsorbate crowds every other": {"50 to 100 °C": "no growth of Rh", "125 to 300 °C": "no growth of Rh, with solid C favoured", "325 to 650 °C": "self-limited growth, with solid C favoured"}}, "one_simulated_cycle": {"about": "Cycle 4 of rev-vdW-DF2's simulation at 375 °C, on each nm². Only the largest amounts are given.", "doses": [{"dose": "Rh(cod)Cp", "gases_given_off_less_taken_up": {"H2(g)": 7.7, "Rh(cod)Cp(g)": -1.4, "C2H2(g)": 0.27}, "left_after_its_purge": {"CCHCHC*": 1.5, "CCHC*": 1.5, "CCHCC*": 1.1, "CHCCCHCHC*": 0.44, "C2*": 0.31}}, {"dose": "H2", "gases_given_off_less_taken_up": {"H2(g)": -30, "CH4(g)": 16, "C2H4(g)": 0.36}, "left_after_its_purge": {"C*": 0.96}}]}, "simulated_window_up_to_400_°C": {"rev-vdW-DF2": "350 to 400 °C", "r²SCAN+rVV10": "325 to 400 °C", "optB88-vdW": "300 to 400 °C", "RPBE": "none", "agreement": "The functionals disagree on whether there is one.", "rev-vdW-DF2, if every adsorbate crowds every other": "none", "what the precursor's own deposition leaves of each window if its carbon can also become graphite with no barrier": {"rev-vdW-DF2": "none", "r²SCAN+rVV10": "325 °C", "optB88-vdW": "300 °C"}, "caveat": "Within rev-vdW-DF2's window, a long dose of the precursor by itself favours solid C. It might go on decomposing on that solid, which the model can't show, so a real window may end far lower.", "solids_within_a_cycle": "At 375 °C rev-vdW-DF2 favours solid C after Rh(cod)Cp, by 1.00 eV an atom. The model keeps such atoms on top, for another dose to remove, so a real film may be less pure, or that solid.", "self-limited growth, without the window's other conditions": {"rev-vdW-DF2": "300 to 400 °C", "r²SCAN+rVV10": "325 to 400 °C", "optB88-vdW": "300 to 400 °C", "RPBE": "none"}}}